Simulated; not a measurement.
{"material": "Al(111) on N-ended Ti₃AlN(001) (antiperovskite structure)", "family": "metal films on ceramics with which they would react", "design": {"metal": "Al(111)", "substrate": "Ti3AlN(001):N"}, "interface": "Al(111) on N-ended Ti₃AlN(001) (antiperovskite structure)", "metal_structure": "fcc", "model": "A clean film on a clean face, at 0 K. It is strained to a common cell with at least six of its atoms to a layer, and never to a smaller one or a multiple of that, even where the two lattices match, so it usually meets the face at many different sites. The work of adhesion is the work to part them, or twice the metal's surface energy if that is less. The contact angle follows from it by the Young–Dupré equation.", "method": "r²SCAN+rVV10 with PAW at 450 eV, in the DFT code. The learned potential PET-MAD searched for the face's reconstruction and the film's placing, and DFT relaxed the lowest that it found, with the ceramic's lower half held and the film's outer layers rigid. There is no dipole correction. Each material's crystal and surface energy, and an insulator's band edges, were calculated once beforehand, and aren't among this design's timed runs.", "check_against_measurements": {"summary": "This method failed its check. On 45 pairs that would react, changes in the work of adhesion were 1.3 J/m² from those of liquid drops, mostly read at second hand, where 0.45 was allowed and predicting none gives 0.94. Under half of the large changes had the right sign. The drops' works were divided by 0.78, for temperature. A real drop lies on the products of its reaction, while this film lies on the unreacted crystal. The angle was not scored, and the height and any barrier are unchecked.", "properties": {}}, "warnings": ["This face's ending names its highest atoms, or an ionic crystal's highest cation, which needn't make up its whole outer plane."], "work_of_adhesion_J_per_m2": 2.06, "work_to_part_J_per_m2": 2.39, "work_to_part_before_sides_relax_J_per_m2": 3.48, "work_to_part_by_PET_MAD_J_per_m2": 2.32, "contact_angle_degrees": 0, "metal_surface_energy_J_per_m2": 1.03, "ceramic_surface_energy_mean_of_both_faces_J_per_m2": 2.02, "first_layer_above_highest_ceramic_atom_angstrom": 2.06, "first_layer_to_nearest_ceramic_atom": {"Al–Ti": {"least_angstrom": 2.6, "mean_angstrom": 2.68}, "Al–Al": {"least_angstrom": 4.14, "mean_angstrom": 4.73}, "Al–N": {"least_angstrom": 2.06, "mean_angstrom": 2.88}}, "in_the_top_angstrom_of_a_cell_of_the_bare_face": "1 N and 2 Ti", "area_angstrom2": 84.2, "film_principal_strains": [0.0289, -0.0099], "angle_as_laid_between_film_shortest_in_plane_bond_and_face_shortest_repeat_degrees": 14.0, "k_mesh": [5, 2, 1], "crystals": ["Ti₃AlN is indexed in Pm-3m, with a = 4.105 Å, as DFT relaxed it. It started from the Materials Project's entry mp-10675, which PET-MAD relaxed first."], "structure_relaxed_by_PET_MAD": {"cell_angstrom": [[4.105, 4.105, 0.0], [-8.209, 12.314, 0.0], [0.0, 0.0, 26.484]], "elements": ["Ti", "Ti", "Ti", "Ti", "Ti", "Al", "Al", "Al", "Al", "Al", "Ti", "Ti", "Ti", "Ti", "Ti", "Ti", "Ti", "Ti", "Ti", "Ti", "N", "N", "N", "N", "N", "Ti", "Ti", "Ti", "Ti", "Ti", "Al", "Al", "Al", "Al", "Al", "Ti", "Ti", "Ti", "Ti", "Ti", "Ti", "Ti", "Ti", "Ti", "Ti", "N", "N", "N", "N", "N", "Al", "Al", "Al", "Al", "Al", "Al", "Al", "Al", "Al", "Al", "Al", "Al", "Al", "Al", "Al", "Al", "Al", "Al", "Al", "Al", "Al", "Al", "Al", "Al", "Al", "Al", "Al", "Al", "Al", "Al", "Al", "Al", "Al", "Al", "Al", "Al", "Al", "Al", "Al", "Al", "Al", "Al", "Al", "Al", "Al", "Al", "Al", "Al"], "positions_angstrom": [[-2.052, 10.262, 5.5], [-6.157, 10.262, 5.5], [2.052, 2.053, 5.5], [2.052, 6.157, 5.5], [-2.052, 6.157, 5.5], [-4.104, 8.21, 5.521], [-4.104, 12.315, 5.521], [0.0, 0.001, 5.521], [0.0, 4.105, 5.521], [0.0, 8.21, 5.521], [-2.052, 8.209, 7.528], [-2.052, 12.314, 7.528], [-6.157, 12.314, 7.528], [2.052, 4.105, 7.528], [-2.052, 4.105, 7.528], [-4.105, 10.262, 7.528], [-4.105, 14.366, 7.528], [-0.0, 2.052, 7.528], [0.0, 6.157, 7.528], [-4.105, 6.157, 7.528], [-2.052, 10.262, 7.528], [-6.157, 10.262, 7.528], [2.052, 2.052, 7.528], [2.052, 6.157, 7.528], [-2.052, 6.157, 7.528], [-2.099, 10.305, 9.62], [-6.156, 10.268, 9.618], [2.104, 2.025, 9.625], [2.102, 6.161, 9.581], [-2.094, 6.152, 9.58], [-4.114, 8.204, 9.577], [-4.105, 12.32, 9.578], [0.013, 0.015, 9.588], [0.025, 4.131, 9.619], [-0.024, 8.191, 9.617], [-2.388, 8.167, 11.777], [-1.535, 12.38, 11.905], [-6.661, 12.266, 11.926], [2.382, 4.168, 11.809], [-2.047, 4.118, 11.756], [-4.085, 10.842, 11.955], [-4.116, 13.806, 11.963], [0.039, 2.31, 11.814], [-0.002, 6.164, 11.743], [-4.149, 5.902, 11.801], [-2.118, 10.293, 11.706], [-6.159, 10.268, 11.631], [-6.086, 14.357, 11.705], [2.08, 6.173, 11.648], [-2.089, 6.17, 11.651], [4.06, 8.277, 13.831], [4.067, 4.903, 14.097], [-3.423, 14.775, 14.357], [-0.715, 13.979, 14.318], [0.03, 11.551, 14.102], [0.045, 8.157, 13.827], [6.023, 10.357, 13.694], [6.162, 6.602, 13.786], [-1.284, 16.522, 14.245], [1.269, 16.343, 14.236], [2.035, 13.946, 13.763], [2.177, 10.187, 13.686], [3.787, 9.536, 16.284], [4.507, 6.854, 16.281], [-3.043, 16.424, 16.477], [-0.245, 15.713, 16.509], [0.473, 12.969, 16.434], [1.103, 10.228, 16.347], [1.724, 7.495, 16.282], [6.518, 8.905, 16.318], [-1.026, 18.468, 16.431], [-2.317, 13.665, 16.527], [2.48, 15.005, 16.39], [3.136, 12.28, 16.336], [4.303, 11.129, 18.681], [4.987, 8.392, 18.681], [5.671, 5.656, 18.681], [0.198, 17.286, 18.681], [0.882, 14.549, 18.681], [1.566, 11.813, 18.681], [2.25, 9.076, 18.681], [2.935, 6.34, 18.681], [3.619, 3.604, 18.681], [-1.854, 15.234, 18.681], [-1.17, 12.497, 18.681], [-0.486, 9.761, 18.681], [3.391, 7.936, 20.984], [4.075, 5.2, 20.984], [-3.45, 14.778, 20.984], [-0.714, 14.093, 20.984], [-0.03, 11.357, 20.984], [0.654, 8.62, 20.984], [5.443, 9.989, 20.984], [6.127, 7.252, 20.984], [-1.398, 16.83, 20.984], [1.338, 16.146, 20.984], [2.022, 13.409, 20.984], [2.707, 10.673, 20.984]]}, "structure_relaxed_by_DFT": {"cell_angstrom": [[4.105, 4.105, 0.0], [-8.209, 12.314, 0.0], [0.0, 0.0, 26.484]], "elements": ["Ti", "Ti", "Ti", "Ti", "Ti", "Al", "Al", "Al", "Al", "Al", "Ti", "Ti", "Ti", "Ti", "Ti", "Ti", "Ti", "Ti", "Ti", "Ti", "N", "N", "N", "N", "N", "Ti", "Ti", "Ti", "Ti", "Ti", "Al", "Al", "Al", "Al", "Al", "Ti", "Ti", "Ti", "Ti", "Ti", "Ti", "Ti", "Ti", "Ti", "Ti", "N", "N", "N", "N", "N", "Al", "Al", "Al", "Al", "Al", "Al", "Al", "Al", "Al", "Al", "Al", "Al", "Al", "Al", "Al", "Al", "Al", "Al", "Al", "Al", "Al", "Al", "Al", "Al", "Al", "Al", "Al", "Al", "Al", "Al", "Al", "Al", "Al", "Al", "Al", "Al", "Al", "Al", "Al", "Al", "Al", "Al", "Al", "Al", "Al", "Al", "Al", "Al"], "positions_angstrom": [[-2.052, 10.262, 5.5], [-6.157, 10.262, 5.5], [2.052, 2.053, 5.5], [2.052, 6.157, 5.5], [-2.052, 6.157, 5.5], [-4.104, 8.21, 5.521], [-4.104, 12.315, 5.521], [0.0, 0.001, 5.521], [0.0, 4.105, 5.521], [0.0, 8.21, 5.521], [-2.052, 8.209, 7.528], [-2.052, 12.314, 7.528], [-6.157, 12.314, 7.528], [2.052, 4.105, 7.528], [-2.052, 4.105, 7.528], [-4.105, 10.262, 7.528], [-4.105, 14.366, 7.528], [0.0, 2.052, 7.528], [0.0, 6.157, 7.528], [-4.105, 6.157, 7.528], [-2.052, 10.262, 7.528], [-6.157, 10.262, 7.528], [2.052, 2.052, 7.528], [2.052, 6.157, 7.528], [-2.052, 6.157, 7.528], [-2.105, 10.308, 9.597], [-6.159, 10.265, 9.586], [2.1, 2.03, 9.601], [2.108, 6.168, 9.569], [-2.098, 6.142, 9.568], [-4.117, 8.208, 9.542], [-4.106, 12.32, 9.539], [0.015, 0.008, 9.543], [0.027, 4.134, 9.578], [-0.025, 8.191, 9.584], [-2.368, 8.162, 11.721], [-1.59, 12.39, 11.823], [-6.614, 12.267, 11.831], [2.4, 4.18, 11.765], [-2.057, 4.126, 11.735], [-4.077, 10.779, 11.864], [-4.123, 13.864, 11.867], [0.062, 2.359, 11.753], [0.009, 6.152, 11.713], [-4.165, 5.899, 11.741], [-2.105, 10.286, 11.682], [-6.157, 10.271, 11.617], [-6.097, 14.377, 11.673], [2.101, 6.184, 11.61], [-2.09, 6.168, 11.62], [4.07, 8.304, 13.731], [4.1, 4.908, 13.993], [-3.407, 14.777, 14.246], [-0.75, 14.0, 14.237], [0.015, 11.574, 13.992], [0.064, 8.159, 13.72], [6.042, 10.36, 13.668], [6.173, 6.656, 13.761], [-1.298, 16.568, 14.172], [1.255, 16.306, 14.166], [2.02, 13.874, 13.763], [2.199, 10.215, 13.673], [3.796, 9.516, 16.225], [4.488, 6.806, 16.199], [-3.046, 16.39, 16.376], [-0.249, 15.687, 16.407], [0.468, 12.949, 16.335], [1.091, 10.195, 16.245], [1.748, 7.472, 16.21], [6.501, 8.848, 16.188], [-1.018, 18.433, 16.335], [-2.324, 13.637, 16.425], [2.487, 14.983, 16.3], [3.139, 12.251, 16.246], [4.305, 11.098, 18.573], [4.989, 8.362, 18.573], [5.673, 5.625, 18.573], [0.2, 17.255, 18.573], [0.884, 14.518, 18.573], [1.568, 11.782, 18.573], [2.252, 9.046, 18.573], [2.936, 6.309, 18.573], [3.62, 3.573, 18.573], [-1.852, 15.203, 18.573], [-1.168, 12.466, 18.573], [-0.484, 9.73, 18.573], [3.392, 7.905, 20.877], [4.077, 5.169, 20.877], [-3.449, 14.747, 20.877], [-0.712, 14.062, 20.877], [-0.028, 11.326, 20.877], [0.656, 8.59, 20.877], [5.445, 9.958, 20.877], [6.129, 7.221, 20.877], [-1.396, 16.799, 20.877], [1.34, 16.115, 20.877], [2.024, 13.378, 20.877], [2.708, 10.642, 20.877]]}, "work_of_adhesion_is_capped": "The calculated work to part is larger than the metal's own work of cohesion, so the work of adhesion is the latter. The work to part is the interface's, and a margin of under about 0.1 J/m² doesn't settle which would break first.", "notes_on_the_results": {"warnings": ["By PET-MAD's energies of known phases, these two would react, by 0.22 eV an atom. This is their contact before any new phase has grown."]}, "run_times": ["search of a film's placings with PET-MAD (98 atoms): 72 s on 16 vCPUs (AMD EPYC).", "r²SCAN+rVV10 relaxation of a slab, 5 runs (48 to 98 atoms): 41 to 351 s each on 16 vCPUs (AMD EPYC, Intel Xeon)."]}